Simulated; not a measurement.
{"formula": "Ba3As2", "space_group": "R-3c", "property": "electric field gradients and quadrupole couplings", "method": {"name": "r²SCAN+rVV10", "program": "dft", "known_error": "In our tests on 74 crystals, 83 quadrupole couplings of various elements lay typically 10% from the measured ones, and within 25% four times in five, though small ones can be far off."}, "notes": ["The gradients are for atoms at rest. Vzz is the tensor's principal value of largest size. A coupling is the size of eQVzz/h, for the isotope's tabulated quadrupole moment Q (Stone, IAEA, INDC(NDS)-0833, 2021)."], "caution": "The crystal's structure or ground state is in some doubt; see the notes after the results.", "values": {"sites": {"Ba": {"Vzz_1e21_V_per_m2": 14.8, "asymmetry": 0.32, "isotope": "137Ba", "quadrupole_coupling_size_MHz": 84.3, "highest_NQR_line_MHz": 42.8}, "As": {"Vzz_1e21_V_per_m2": 1.82, "asymmetry": 0.0, "Vzz_axis": "along c", "isotope": "75As", "quadrupole_coupling_size_MHz": 13.7, "highest_NQR_line_MHz": 6.83}}}, "structure": {"cell": {"a": 8.324, "c": 21.685}, "sites": [["Ba", "18e", 0.2932, 0, 0.25], ["As", "12c", 0, 0, 0.1445]], "relaxed_in": "r²SCAN+rVV10", "starting_structure": "a calculated one from the Alexandria database"}, "ground_state": {"method": "r²SCAN+rVV10", "program": "dft", "energy_above_hull_meV_per_atom": 76, "magnetic_order": "none"}, "notes_on_the_results": {"notes": ["By Löwdin's projections, As's p orbital along the axis of Vzz holds 1.36 electrons, and the two across it 1.37 each on average. These counts move charge from anions to cations, so they compare only between sites with like neighbours, and to about 0.03 electron. In our tests an imbalance of under 0.2 electron followed the gradient poorly.", "The remaining notes are on the crystal's structure and ground state.", "The crystal lies 76 meV per atom above another structure of this formula, one built by analogy with a form of Ba₃P₂, in space group I-42d.", "At its size, the gap in r²SCAN+rVV10 is typically 20 to 40% too narrow, by our tests, and can be under half the real one."]}, "run_times": {"this_property": ["r²SCAN+rVV10 single point with electric field gradients (10 atoms, 108 k-points): 18 s on 4 vCPUs (AMD EPYC).", "r²SCAN+rVV10 single point (10 atoms, 108 k-points): 25 s on 4 vCPUs (AMD EPYC).", "Together these used 2.9 vCPU-minutes."]}}